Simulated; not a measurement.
{"formula": "Ga4HCl6", "space_group": "Pmn2_1", "property": "relaxed structure and formation energy", "method": {"name": "r²SCAN+rVV10", "program": "dft"}, "notes": ["The hull is built from a list of measured and predicted phases of these elements, in the same method. Most of those were relaxed by a learned potential and then loosely by DFT, which in a few left the potential's cell as it was.", "A label such as Ga1 counts that element's sites, in the structure's order.", "The formation energy is relative to α-Ga, H₂ molecules and Cl₂ molecules.", "Our list of phases has no other structure of this formula, so none was compared.", "The gap of a halide in r²SCAN+rVV10 is typically 25 to 35% too narrow, by our tests."], "structure": {"cell": {"a": 14.084, "b": 9.263, "c": 7.969}, "sites": [["Ga", "2a", 0, 0.015, 0], ["Ga", "2a", 0, 0.074, 0.2929], ["Ga", "2a", 0, 0.4299, 0.032], ["Ga", "2a", 0, 0.75, 0.6188], ["Ga", "4b", 0.227, 0.1749, 0.6888], ["Ga", "4b", 0.2264, 0.4044, 0.3006], ["H", "4b", 0.2197, 0.3338, 0.4755], ["Cl", "2a", 0, 0.1813, 0.7973], ["Cl", "2a", 0, 0.2983, 0.3872], ["Cl", "4b", 0.1247, 0.9709, 0.4261], ["Cl", "4b", 0.124, 0.8778, 0.9172], ["Cl", "4b", 0.1288, 0.5118, 0.7375], ["Cl", "4b", 0.1361, 0.601, 0.2663], ["Cl", "4b", 0.1914, 0.2587, 0.0888]], "relaxed_in": "r²SCAN+rVV10", "before_relaxation": {"source": "a calculated one from the Materials Project", "space_group": "Pmn2_1", "cell": {"a": 14.529, "b": 9.56, "c": 8.244}, "sites": [["Ga", "2a", 0, 0.0132, 0], ["Ga", "2a", 0, 0.0733, 0.2865], ["Ga", "2a", 0, 0.4407, 0.0356], ["Ga", "2a", 0, 0.7329, 0.5881], ["Ga", "4b", 0.2176, 0.1621, 0.7002], ["Ga", "4b", 0.2277, 0.4052, 0.3], ["H", "4b", 0.2209, 0.3362, 0.4696], ["Cl", "2a", 0, 0.1836, 0.8072], ["Cl", "2a", 0, 0.2927, 0.3791], ["Cl", "4b", 0.1213, 0.9706, 0.4221], ["Cl", "4b", 0.1226, 0.8847, 0.9166], ["Cl", "4b", 0.1307, 0.5115, 0.738], ["Cl", "4b", 0.1393, 0.5978, 0.2639], ["Cl", "4b", 0.1928, 0.2637, 0.0925]]}}, "values": {"formation_energy_eV_per_atom": -0.995, "energy_above_hull_meV_per_atom": 35, "cohesive_energy_eV_per_atom": 3.03, "band_gap_eV": 3.59, "gap_is_direct": false, "least_direct_gap_eV": 3.68, "density_g_per_cm3": 3.15, "volume_Å3_per_atom": 23.63, "magnetic_order": "none", "dimensions_of_bonding": 3, "is_polar": true, "nearest_neighbours_Å": {"Ga–H": 1.54, "Ga–Cl": 2.21}, "neighbours": {"Ga1 and Ga2": "3 Cl at 2.21 to 2.26 Å and 1 Ga at 2.40 Å [GaCl₃, with angles of 100, 101, 102 and 104°]", "Ga3": "8 Cl at 2.97 to 3.16 Å", "Ga4": "6 Cl (2 at 3.01, 2 at 3.10 and 2 at 3.18 Å) [2 more Cl at 3.67 Å]", "Ga5": "1 H at 2.25 Å and 4 Cl at 2.90 to 3.17 Å [2 more Cl at 3.31 to 3.32 Å]", "Ga6": "1 H at 1.54 Å and 3 Cl (1 at 2.22 and 2 at 2.24 Å) [GaHCl₃ tetrahedron, angles 102 to 115°]", "H": "2 Ga at 1.54 and 2.25 Å (163° apart)", "Cl1, Cl2 and Cl7": "2 Ga (1 at 2.21 to 2.23 and 1 at 2.97 to 3.16 Å) (90 to 95° apart)", "Cl3": "4 Ga (1 at 2.26 and 3 at 3.10 to 3.17 Å)", "Cl4": "3 Ga (1 at 2.26, 1 at 3.05 and 1 at 3.18 Å)", "Cl5 and Cl6": "3 Ga (1 at 2.24 and 2 at 2.90 to 3.11 Å)"}, "lowest_mixture_of_other_formulas": [{"formula": "GaCl2", "space_group": "C2/m", "share_of_atoms": 0.818, "formation_energy_eV_per_atom": -1.258, "structure_is_by_analogy": true}, {"formula": "H2", "space_group": "I4/mmm", "share_of_atoms": 0.091, "formation_energy_eV_per_atom": -0.004, "structure_is_from": "the Materials Project"}, {"formula": "Ga", "share_of_atoms": 0.091}], "energy_above_that_mixture_meV_per_atom": 35}, "measured": ["Measured: volume 24.18 Å³/atom (150 K, diffraction)."], "notes_on_the_results": {"notes": ["DFT reaches this structure both by itself and after a learned potential has taken the relaxation's first steps. No distortion of lower symmetry was looked for, except any that an order of spins or orbitals brings, so the crystal may be unstable against one.", "Through its 0 to 1 H and 3 to 8 Cl, each Ga shares edges with 0 to 3 Ga, and corners with 3 to 11 Ga.", "The GaCl₂ in the mixture lies 30 meV per atom below a measured form, which is in space group Pnna (COD 2107309).", "The relaxed crystal is itself among the listed phases, one from the Materials Project, and the Materials Project or the COD lists a sample in its space group.", "No moments survive from a start with parallel spins.", "The band gap is indirect, from the zone-boundary point k = (0.5, 0.5, 0.5) to a point near k = (0, 0.28, 0.21). The least direct gap lies at a point near k = (0, 0.28, 0.29). Here k is in the reciprocal axes of the conventional cell."], "on_the_method": {"known_error": "On compounds with a large volume per atom in our tests, it missed measured formation enthalpies by 0.06 eV per atom and volumes by 1.7% on average. Its competing phases and elements may have used any of our builds. Put on one zero, their energies agreed within 0.13 meV per atom in nine of ten, but about one magnetic run in fifty ended in another state."}}, "run_times": {"relaxation_and_ground_state": ["The learned potential PET-MAD, first guess at the structure, which DFT may not use (44 atoms): 17 s on 4 vCPUs (AMD EPYC).", "r²SCAN+rVV10 single point, 2 runs (44 atoms, 12 k-points, spin-polarised): 23 to 29 s each on 16 vCPUs (AMD EPYC).", "r²SCAN+rVV10 relaxation, 3 runs (44 atoms): from 25 s (36 k-points, 2 steps) to 53 s (12 k-points, 10 steps) on 16 vCPUs (AMD EPYC), summing to 1.8 min.", "r²SCAN+rVV10 single point with band energies, 2 runs (44 atoms, 12 k-points): 51 s (bands at 52 k-points) and 53 s (bands at 39 k-points) on 16 vCPUs (AMD EPYC).", "Together these used 71 vCPU-minutes."]}}